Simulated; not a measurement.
{"formula": "CaZr4N6", "space_group": "Cmcm", "property": "effective masses", "method": {"name": "r²SCAN without spin–orbit coupling or phonons, as the bare bands' conductivity masses, averaged over each edge's carriers at 300 K", "program": "The DFT code and BoltzTraP2 26.3.1", "known_error": "In our tests against HSE06 with spin–orbit coupling, r²SCAN's mean masses were 8% off for the electrons of 12 semiconductors and 13% off for the holes of nine, which were mostly too light."}, "notes": ["A carrier's mass is the harmonic mean over directions.", "The distance to the next band is the least at one k-point, among the states within 0.1 eV of the edge.", "Coordinates of k are in the reciprocal axes of the conventional cell."], "structure": {"cell": {"a": 3.218, "b": 10.722, "c": 16.601}, "sites": [["Ca", "4c", 0, 0.154, 0.25], ["Zr", "8f", 0, 0.1022, 0.6411], ["Zr", "8f", 0, 0.3679, 0.5486], ["N", "4a", 0, 0, 0], ["N", "4c", 0, 0.8141, 0.25], ["N", "8f", 0, 0.2657, 0.0795], ["N", "8f", 0, 0.4726, 0.6546]], "relaxed_in": "r²SCAN", "starting_structure": "a calculated one from the Alexandria database"}, "values": {"electron_mass_mₑ": 0.87, "electron_masses_by_direction_mₑ": {"along a": 0.45, "along b": 1.2, "along c": 2.4}, "electron_density_of_states_mass_mₑ": 0.92, "effective_density_of_conduction_states_at_300_K_per_cm3": 2.2e+19, "conduction_bottom_at": "zone-boundary point k = (0, 1, 0)", "distance_to_the_next_conduction_band_eV": 0.0, "hole_mass_mₑ": 1.3, "hole_masses_by_direction_mₑ": {"along a": 0.7, "along b": 1.8, "along c": 2.5}, "hole_density_of_states_mass_mₑ": 2.2, "effective_density_of_valence_states_at_300_K_per_cm3": 8.1e+19, "valence_top_at": "near k = (0.17, 0, 0.01)", "distance_to_the_next_valence_band_eV": 0.0}, "ground_state": {"method": "r²SCAN", "program": "dft", "energy_above_hull_meV_per_atom": 0, "magnetic_order": "none"}, "notes_on_the_results": {"notes": ["The remaining notes are on the crystal's structure and ground state.", "At its size, the gap in r²SCAN is typically 20 to 40% too narrow, by our tests, and can be under half the real one."]}, "run_times": {"this_property": ["r²SCAN single point with band energies, 5 runs (22 atoms, 40 k-points): from 11 s (bands at 54 k-points) to 29 s (bands at 250 k-points) on 16 vCPUs (AMD EPYC), summing to 1.9 min.", "r²SCAN single point with band energies (22 atoms, 40 k-points, bands at 24 k-points): 28 s on 4 vCPUs (AMD EPYC).", "BoltzTraP2, band interpolation and Boltzmann transport (22 atoms, 9 bands, 483 irreducible k-points): 18 s on 4 vCPUs (AMD EPYC).", "Together these used 33 vCPU-minutes."]}}